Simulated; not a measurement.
{"conductor": "Mo (bcc)", "boundary": "Σ5 (310)[001] symmetric tilt boundary", "disorientation_deg": 36.9, "guest": "Ta", "series": ["The resistance that guests add to the Σ5 (310)[001] symmetric tilt boundary of Mo (bcc)", "The resistance that Ta adds to conductors' grain boundaries"], "method": "Landauer transmission at zero bias between two semi-infinite perfect crystals, from plane-wave PAW DFT in our DFT code, in r²SCAN, PBEsol and LAK (the meta-GGA of Lebeda, Aschebrock and Kümmel), all on one structure. The junction's potential comes from a slab of 49 atoms, with about 15 Å or more of each crystal, k-points that span 38 Å or more, a Gaussian smearing of 0.1 eV and no search for lower electronic states. Each crystal's potential comes from a bulk run of its own. The plane waves fade out smoothly around 450 eV in r²SCAN, 300 eV in PBEsol and 570 eV in LAK. The conductance per area, G, is averaged over the electrons' energies at 300 K, with the atoms at rest, and is summed over 1,570 inequivalent k-points in r²SCAN, which the program refined. With G₁ and G₂ the perfect crystals' ballistic conductances, the specific resistance is 1/G − (1/G₁ + 1/G₂)/2, a formula that takes the arriving electrons' directions to be randomised. 1 fΩ m² is 10⁻¹⁵ Ω m². Those sizes and methods are of the cell with 6.37 guests per nm². The clean boundary has the same cutoffs, in its own repeat.", "structure_found_by": "The clean boundary is flat, ordered and at 0 K. 1,734 trials on interatomic potentials, ranked by the learned potential PET-MAD, proposed its forms. r²SCAN relaxed the best in a periodic bicrystal, whose boundaries are about 13 Å apart, and this is the lowest that ended soundly, or the simplest that ties with it. It was then set between two perfect crystals at r²SCAN's lattice, which were held at the offset of that bicrystal's grains, and r²SCAN relaxed the 19 Å between them again, in a slab with about 7 Å or more of each. At 1.27 guests per nm², a learned potential proposed the guest's sites, r²SCAN relaxed 4 of them, and the lowest sound one was taken. Each denser cell starts from that site in a smaller repeat, with no new search, so it needn't be the lowest form at its coverage, and whether it would form wasn't calculated. Every cell was relaxed as a bicrystal with guests at one of its two boundaries, whose grains could part and slide, and then between perfect crystals as the clean one was. The guests are an ordered array, and not a random one. The dilute guest had no moment over 0.1 μB, so no cell has spin.", "tests": "On 15 ordered grain boundaries in 11 conductors, 25 Å of each crystal in the slab changed the resistance by at most 0.5%. Relaxing a region about 10 Å thicker around each of those boundaries changed its resistance by at most 2%. As a second code, SIESTA with TBtrans repeated 200 of our smaller ordered boundaries in PBEsol, on the same structures and by the same formula. Of those, 95 had a guest, and 183 were drawn at random. It gave no result on 2 more. Our DFT code's whole resistance differed from SIESTA's by a median 1.3%, and by at most 20%. In seven null tests, in which the guest was the host's own atom in a shaken supercell, the resistance came within 1.5% of the clean boundary's, and our margin for a real change is twice that. Without the refined run, what the guests add in the main method moved by a median 0.2% of the clean boundary's resistance, and by at most 3%, in 51 cells of 19 cases. A null test at copper's coherent twin was then 3.6% off, so without that run the margin is 7% at a boundary that reflects under a tenth.", "lab_check": "We found no usable measurement of what a known amount of an impurity adds to a boundary's resistance. On elemental metals' clean boundaries this method missed its lab check, as in earlier studies, since real polycrystals resisted up to several times as much.", "the_dilute_site": {"about": "In r²SCAN, PBEsol and RPBE, on r²SCAN's structures, scaled to each method's lattice, at a fixed length and at 0 K. A negative energy favours the boundary over the guest's lowest site in the bulk. In 20 tests, twice the area moved such an energy by about 0.04 eV on average (3 to 6% of the mean size), and by 0.2 eV at most. The lab check above isn't of these energies.", "sort": "in place of Mo", "distance_from_the_boundary's_plane_A": 0.0, "segregation_energy_eV": {"r²SCAN": 0.03, "PBEsol": 0.01, "RPBE": 0.01}}, "by_coverage": [{"guests_per_nm2": 1.27, "guests'_spacing_along_their_rows_and_between_those_A": [9.3, 8.4], "doubts": ["Some of these results are doubtful; see the notes after them."], "results": {"r²SCAN": {"specific_resistance_fOhm_m2": 0.698, "conductance_per_fOhm_m2": 0.6607, "perfect_crystal's_ballistic_conductance_per_fOhm_m2": 1.23, "percent_of_channels_reflected": 46.1, "program's_estimate_of_the_k_sum's_error_in_the_conductance_percent": 0.8}, "PBEsol": {"specific_resistance_fOhm_m2": 0.668, "conductance_per_fOhm_m2": 0.686, "perfect_crystal's_ballistic_conductance_per_fOhm_m2": 1.27, "percent_of_channels_reflected": 45.8, "program's_estimate_of_the_k_sum's_error_in_the_conductance_percent": 0.9}, "LAK": {"specific_resistance_fOhm_m2": 0.736, "conductance_per_fOhm_m2": 0.6322, "perfect_crystal's_ballistic_conductance_per_fOhm_m2": 1.18, "percent_of_channels_reflected": 46.5, "program's_estimate_of_the_k_sum's_error_in_the_conductance_percent": 0.8}}, "clean_boundary's_specific_resistance_fOhm_m2": {"r²SCAN": 0.668, "PBEsol": 0.638, "LAK": 0.703}, "added_resistance_fOhm_m2": {"r²SCAN": 0.03, "PBEsol": 0.03, "LAK": 0.033}, "added_as_percent_of_the_clean": {"r²SCAN": 5, "PBEsol": 5, "LAK": 5}, "agreement": "All 3 methods with a value have it raise the resistance, by 5%.", "in_r²SCAN": {"guest's_neighbours_within_1.25_times_its_shortest_bonds_A": {"Mo": [2.68, 2.68, 2.7, 2.7, 3.0, 3.0, 3.1, 3.1, 3.15, 3.15, 3.18, 3.18, 3.31, 3.31]}, "widening_over_the_clean_boundary_A": 0.02, "grains'_slide_from_the_start_A": 0.03, "largest_change_in_a_distance_under_3.5_A_from_the_start_A": 0.01, "guest's_Bader_charge_e": 0.62}, "notes_on_the_results": {"doubts": ["In r²SCAN and PBEsol and LAK this cell or the clean one lacks the second, refined self-consistent run, so their difference is less sure."]}}, {"guests_per_nm2": 3.19, "guests'_spacing_along_their_rows_and_between_those_A": [5.2, 6.0], "doubts": ["Some of these results are doubtful; see the notes after them."], "results": {"r²SCAN": {"specific_resistance_fOhm_m2": 0.748, "conductance_per_fOhm_m2": 0.64, "perfect_crystal's_ballistic_conductance_per_fOhm_m2": 1.23, "percent_of_channels_reflected": 47.9, "program's_estimate_of_the_k_sum's_error_in_the_conductance_percent": 0.7}, "PBEsol": {"specific_resistance_fOhm_m2": 0.716, "conductance_per_fOhm_m2": 0.6641, "perfect_crystal's_ballistic_conductance_per_fOhm_m2": 1.27, "percent_of_channels_reflected": 47.6, "program's_estimate_of_the_k_sum's_error_in_the_conductance_percent": 0.7}, "LAK": {"specific_resistance_fOhm_m2": 0.789, "conductance_per_fOhm_m2": 0.6122, "perfect_crystal's_ballistic_conductance_per_fOhm_m2": 1.18, "percent_of_channels_reflected": 48.3, "program's_estimate_of_the_k_sum's_error_in_the_conductance_percent": 0.7}}, "clean_boundary's_specific_resistance_fOhm_m2": {"r²SCAN": 0.668, "PBEsol": 0.638, "LAK": 0.703}, "added_resistance_fOhm_m2": {"r²SCAN": 0.08, "PBEsol": 0.079, "LAK": 0.086}, "added_as_percent_of_the_clean": {"r²SCAN": 12, "PBEsol": 12, "LAK": 12}, "agreement": "All 3 methods with a value have it raise the resistance, by 12%.", "in_r²SCAN": {"guest's_neighbours_within_1.25_times_its_shortest_bonds_A": {"Mo": [2.68, 2.69, 2.7, 2.71, 2.99, 3.0, 3.09, 3.09, 3.15, 3.16, 3.17, 3.18, 3.31, 3.32]}, "widening_over_the_clean_boundary_A": 0.06, "grains'_slide_from_the_start_A": 0.06, "largest_change_in_a_distance_under_3.5_A_from_the_start_A": 0.08, "guest's_Bader_charge_e": 0.62}, "notes_on_the_results": {"doubts": ["In r²SCAN and PBEsol and LAK this cell or the clean one lacks the second, refined self-consistent run, so their difference is less sure."]}}, {"guests_per_nm2": 6.37, "guests'_spacing_along_their_rows_and_between_those_A": [3.2, 5.0], "doubts": ["Some of these results are doubtful; see the notes after them."], "results": {"r²SCAN": {"specific_resistance_fOhm_m2": 0.849, "conductance_per_fOhm_m2": 0.6012, "perfect_crystal's_ballistic_conductance_per_fOhm_m2": 1.23, "percent_of_channels_reflected": 51.0, "program's_estimate_of_the_k_sum's_error_in_the_conductance_percent": 0.7}, "PBEsol": {"specific_resistance_fOhm_m2": 0.82, "conductance_per_fOhm_m2": 0.6207, "perfect_crystal's_ballistic_conductance_per_fOhm_m2": 1.26, "percent_of_channels_reflected": 50.9, "program's_estimate_of_the_k_sum's_error_in_the_conductance_percent": 0.8}, "LAK": {"specific_resistance_fOhm_m2": 0.889, "conductance_per_fOhm_m2": 0.577, "perfect_crystal's_ballistic_conductance_per_fOhm_m2": 1.18, "percent_of_channels_reflected": 51.3, "program's_estimate_of_the_k_sum's_error_in_the_conductance_percent": 0.6}}, "clean_boundary's_specific_resistance_fOhm_m2": {"r²SCAN": 0.668, "PBEsol": 0.638, "LAK": 0.703}, "added_resistance_fOhm_m2": {"r²SCAN": 0.181, "PBEsol": 0.182, "LAK": 0.186}, "added_as_percent_of_the_clean": {"r²SCAN": 27, "PBEsol": 29, "LAK": 26}, "agreement": "All 3 methods with a value have it raise the resistance, by 26% to 29%.", "in_r²SCAN": {"guest's_neighbours_within_1.25_times_its_shortest_bonds_A": {"Mo": [2.72, 2.72, 2.72, 2.72, 3.01, 3.01, 3.07, 3.07, 3.17, 3.17, 3.33, 3.33], "Ta": [3.15, 3.15]}, "widening_over_the_clean_boundary_A": 0.11, "grains'_slide_from_the_start_A": 0.14, "largest_change_in_a_distance_under_3.5_A_from_the_start_A": 0.09, "guest's_Bader_charge_e": 0.6}, "notes_on_the_results": {"doubts": ["In r²SCAN and PBEsol and LAK this cell or the clean one lacks the second, refined self-consistent run, so their difference is less sure."]}}], "the_boundary": {"about": "In r²SCAN, for the clean boundary in the periodic bicrystal. A bond joins atoms within 3.8 Å. An atom is disturbed if its neighbours lie, as a root mean square, over a tenth of the shortest bond from their places in either grain.", "lattice_constants_A": [3.151, 3.151, 3.151], "energy_J_m2": 1.835, "excess_volume_A3_per_A2": 0.24, "repeat's_area_A2": 15.7, "the_boundary's_plane_is": "no mirror or glide plane", "disturbed_atoms_per_nm2": 31.9, "net_bonds_missing_per_nm2": 12.7, "shortest_distances_A": {"bicrystal": {"Mo–Mo": 2.53}, "bulk": {"Mo–Mo": 2.73}}}, "structure_at_6.37_guests_per_nm2": {"guest's_place_among_the_atoms_between_counted_from_0": 9, "repeat_in_the_plane_A": [[3.1508, 0.0, 0.0], [1.5754, 4.9818, 0.0]], "lower_crystal": {"fills_the_heights_below_A": 3.612, "vectors_A": [[3.1508, 0.0, 0.0], [-1.5754, 4.9818, 0.0], [-1.5754, 1.9927, 0.9964]], "atoms_A": [["Mo", 2.824, 1.495, 6.103]]}, "atoms_between_A": [["Mo", 1.248, 2.493, 4.108], ["Mo", 2.82, 4.483, 5.111], ["Mo", 2.82, 1.493, 6.101], ["Mo", 1.248, 3.491, 7.108], ["Mo", 1.247, 0.5, 8.102], ["Mo", 2.815, 2.487, 9.082], ["Mo", 4.394, 4.5, 10.101], ["Mo", 1.25, 1.496, 11.066], ["Mo", 2.761, 3.46, 12.023], ["Ta", 3.083, 0.558, 13.257], ["Mo", 3.405, 3.46, 14.492], ["Mo", 1.765, 1.496, 15.449], ["Mo", 1.772, 4.501, 16.415], ["Mo", 3.351, 2.487, 17.433], ["Mo", 1.768, 0.5, 18.414], ["Mo", 1.767, 3.491, 19.407], ["Mo", 3.346, 1.493, 20.414], ["Mo", 3.345, 4.483, 21.404], ["Mo", 1.767, 2.493, 22.407]], "upper_crystal": {"fills_the_heights_above_A": 22.903, "vectors_A": [[-3.1508, 0.0, 0.0], [1.5754, -4.9818, 0.0], [1.5754, -1.9927, 0.9964]], "atoms_A": [["Mo", 1.767, 3.488, 19.416]]}}, "notes_on_the_results": {"doubts": ["In r²SCAN the guest hardly binds to this boundary, if at all, so it wouldn't gather there. Its site lies 0.0 Å from the plane."]}, "run_times": ["r²SCAN relaxation between two leads, in our DFT code, 2 runs (33 atoms): 31 to 50 s each on 16 vCPUs (AMD EPYC).", "r²SCAN relaxation of a bicrystal and its third vector, in our DFT code (130 atoms): 146 s on 32 vCPUs (Intel Xeon).", "r²SCAN relaxation of a bicrystal and its third vector, in our DFT code (130 atoms): 11 s on one H200.", "r²SCAN relaxation between two leads, in our DFT code, 2 runs (66 to 165 atoms): 199 to 800 s each on 32 vCPUs (AMD EPYC 9755, Intel Xeon).", "r²SCAN transmission in our DFT code (245 atoms): 409 s on one H100.", "PBEsol transmission in our DFT code (245 atoms): 423 s on one H100.", "LAK transmission in our DFT code (245 atoms): 463 s on one H100.", "r²SCAN transmission in our DFT code, 2 runs (49 atoms): 608 to 1,558 s each on 16 vCPUs (AMD EPYC, Intel Xeon 6975P-C).", "PBEsol transmission in our DFT code, 2 runs (49 atoms): 558 to 1,072 s each on 16 vCPUs (AMD EPYC, AMD EPYC 9755).", "LAK transmission in our DFT code, 2 runs (49 atoms): 961 to 1,708 s each on 16 vCPUs (AMD EPYC, Intel Xeon 6975P-C).", "r²SCAN relaxation of a bicrystal and its third vector, in our DFT code, 4 runs (26 to 52 atoms): 18 to 219 s each on 16 vCPUs (AMD EPYC, Intel Xeon).", "r²SCAN transmission in our DFT code (98 atoms): 886 s on 32 vCPUs (AMD EPYC).", "PBEsol transmission in our DFT code (98 atoms): 3,059 s on 32 vCPUs (Intel Xeon).", "LAK transmission in our DFT code (98 atoms): 1,693 s on 32 vCPUs (AMD EPYC)."]}